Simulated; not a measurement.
{"formula": "Ba3P2O2S6", "space_group": "P-3m1", "property": "spin–orbit splittings at the band edges", "method": {"name": "r²SCAN with spin–orbit coupling", "program": "dft", "known_error": "In our tests on 11 semiconductors with no atom heavier than tellurium, r²SCAN's split-off energies were typically 5% under the measured ones (in Carrier and Wei, arXiv:cond-mat/0403409), while its gaps are usually too narrow, and its spin splittings have had only one test against measurement (Sakano et al., arXiv:1205.3005)."}, "notes": ["The bands, and so the gap, were made self-consistent with spin–orbit coupling, with no atom moved.", "The crystal has an inversion, which with time reversal keeps every level twofold, so no band's spins are split.", "The remaining notes are on the crystal's structure and ground state.", "The gap in r²SCAN+rVV10 is typically 20 to 30% too narrow, by our tests."], "values": {"r²SCAN_gap_without_the_coupling_eV": 2.41, "r²SCAN_gap_with_the_coupling_eV": 2.41, "valence_top_at": "Γ", "conduction_bottom_at": "Γ", "valence_spin_splitting_meV": 0, "valence_spin_splitting_coefficient_α_eV_Å": 0, "conduction_spin_splitting_meV": 0, "conduction_spin_splitting_coefficient_α_eV_Å": 0}, "structure": {"cell": {"a": 6.813, "c": 7.811}, "sites": [["Ba", "1a", 0, 0, 0], ["Ba", "2d", "1/3", "2/3", 0.3386], ["P", "2d", "1/3", "2/3", 0.8087], ["O", "2d", "1/3", "2/3", 0.003], ["S", "6i", 0.1748, 0.8252, 0.7011]], "relaxed_in": "r²SCAN+rVV10", "starting_structure": "a calculated one, made by putting other elements into a structure from the Materials Project or the Crystallography Open Database and relaxing it with the learned potential PET-OMat"}, "ground_state": {"method": "r²SCAN+rVV10", "program": "dft", "energy_above_hull_meV_per_atom": 42, "magnetic_order": "none"}, "notes_on_the_results": {"notes": ["Without the coupling, neither edge is a threefold level that lies clear of the other bands, so no split-off energy is given."]}, "run_times": {"this_property": ["r²SCAN single point, 2 runs (13 atoms): 11 s (36 k-points) and 25 s (144 k-points) on 4 vCPUs (AMD EPYC).", "r²SCAN single point with band energies, 2 runs (13 atoms, 36 k-points): 10 s (bands at 3 k-points) and 26 s (bands at 39 k-points) on 4 vCPUs (AMD EPYC).", "r²SCAN+SOC single point with band energies (13 atoms, 36 k-points, with a search for the band edges over many further k-points): 16 s on 16 vCPUs (AMD EPYC).", "Together these used 9.1 vCPU-minutes."]}}